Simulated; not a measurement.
{"material": "amorphous SiO₂/largely crystalline HfO₂ with an oxide layer of 50% La and 50% Th", "family": "dipole layers between amorphous silica and largely crystalline hafnia", "design": {"dopant": "Th", "codopant": "La", "share": 50}, "added_cations_1e14_per_cm2": {"La": 3.63, "Th": 3.63}, "method": "Learned potentials made this structure. NEP89 quenched the two films, and PET-MAD relaxed them, and then, with every mass set to 25 u, melted the middle of the stack at 5000 K, held it at 3200 K for 4.5 ps, cooled it to 1400 K in 9 ps and then to 100 K, and relaxed it. r²SCAN at 500 eV (PAW, Γ point, dipole correction) then relaxed it for up to 12 steps, towards 0.12 eV/Å. Atoms tagged 0 stayed where the potentials put them, and those tagged 2 moved as one body. The undoped stacks' and crystalline oxides' values were calculated beforehand in the DFT code, with the same PAW files. A threshold shift is the vacuum step of a blank, which is the same stack with a layer of HfO₂, less this stack's.", "check_against_measurements": "This method missed its check: for six elements, differences between mean shifts were 0.32 V off, where 0.25 was allowed and predicting no change gives 0.44. That supports a large change's direction, and not its size. The other quantities are unchecked. No measured shift was compared for Th.", "limits": "There is no silicon channel, gate metal or fixed charge, and the layer was put at the interface by hand. The potentials have no explicit long-range electrostatics. PET-MAD's energies favour large dipoles more than r²SCAN's do, so it probably exaggerates differences between layers. The slab's free faces can set its gap. The melt's height is fixed by an assumed volume for each oxide, which the added thickness mostly repeats.", "note": "This is one small glass. Its step scatters from glass to glass by 0.6 to 1.2 V, depending on the layer, so only the mean of many is a prediction. A state's shares are as the DFT code divides it among the atoms, and another division would give other shares.", "zero_of_the_shifts": "The blank only adds HfO₂ to HfO₂, which should shift nothing, yet its vacuum step lies 0.26 ± 0.05 V from that of the stack with no layer, for an unknown cause. So the zero of these shifts is unsure by about that much, and those from the blank were mostly more negative than the measured ones.", "threshold_shift_of_all_cells_V": {"mean": -0.472, "standard_error": 0.069, "cells": 128, "mean_from_the_stack_with_no_layer": -0.207}, "r2SCAN": {"vacuum_step_hafnia_less_silica_eV": -0.951, "slab_gap_eV": 4.328, "highest_filled_state_shares": {"O": 0.95, "Si": 0.0, "Hf": 0.04, "La": 0.0, "Th": 0.0}, "lowest_empty_state_shares": {"O": 0.49, "Si": 0.03, "Hf": 0.13, "La": 0.13, "Th": 0.23}, "threshold_shift_V": -0.973, "largest_force_left_eV_per_angstrom": 0.056, "dopants": {"La": {"effective_coordination_number": 5.41, "oxygen_bond_angstrom": 2.438, "share_of_its_oxygens_on_Si": 0.22, "share_of_its_oxygens_on_Hf": 0.61}, "Th": {"effective_coordination_number": 5.57, "oxygen_bond_angstrom": 2.342, "share_of_its_oxygens_on_Si": 0.32, "share_of_its_oxygens_on_Hf": 0.53}}, "Si_O_Si_bridges": 44, "oxygens_on_one_Si": 8, "O_O_bonds": 0}, "structure_from_the_learned_potentials": {"cell_angstrom": [10.5, 10.5, 30.0], "elements": "O O O O O Si O Si O O O O Si O Si O Si O Si O O O O Si O Si Si Si O Si O O O Si O Si Si O Si Si O O Si O O Si O Si O O O O O O O Si Si O O O O Si O O O O O O Si O O Si O O O O Hf O Hf Hf Hf Hf O O O O O O O Hf O O O O O O Hf O Hf Hf O O O O O O Hf O O O O Hf O Hf O O O Hf O Hf O O O O Hf O O O O O Hf Hf Hf O O Hf Hf O O Hf O Hf Hf Hf O La Th O La O O La La Th O O Th O O O O Th O O O O", "tags": "1110100010101001100111111110100100011111110100100011001110100000010000101121112222212122212111212212111121221121212122222211221222121111121121121111111111111111111111", "positions_angstrom": [[3.916, 1.72, 10.738], [2.41, 7.793, 10.186], [6.222, 5.605, 11.556], [7.817, 4.798, 8.228], [10.454, 3.706, 12.408], [1.522, 1.25, 6.477], [5.402, 3.393, 7.971], [4.64, 0.647, 6.608], [5.958, 8.226, 11.487], [2.52, 8.545, 5.657], [4.22, 4.563, 10.039], [1.077, 5.396, 6.958], [4.414, 0.549, 9.684], [9.558, 6.74, 8.189], [8.636, 4.002, 7.072], [9.232, 1.203, 9.481], [2.311, 6.949, 11.554], [3.071, 0.876, 6.363], [10.462, 2.067, 8.83], [2.013, 7.749, 12.949], [1.914, 9.628, 14.653], [7.451, 6.864, 9.635], [4.073, 1.351, 13.576], [10.246, 5.224, 11.874], [10.04, 1.136, 11.931], [1.076, 8.303, 14.161], [6.557, 9.751, 11.585], [1.106, 8.886, 6.374], [4.649, 3.937, 12.691], [4.436, 5.568, 5.976], [0.708, 10.421, 5.914], [0.716, 2.734, 10.112], [4.964, 9.688, 5.974], [10.241, 6.297, 6.77], [1.336, 2.779, 5.871], [8.936, 7.38, 13.428], [4.686, 5.025, 11.54], [8.106, 9.977, 11.167], [3.288, 1.143, 12.153], [8.671, 1.002, 11.014], [3.738, 6.299, 11.89], [9.314, 5.22, 10.517], [2.011, 4.146, 6.504], [0.944, 7.471, 15.538], [1.316, 8.785, 8.001], [4.153, 4.334, 8.456], [6.333, 10.205, 13.142], [5.995, 3.208, 6.446], [0.04, 7.7, 5.992], [4.352, 5.691, 7.596], [1.146, 5.853, 11.383], [2.051, 4.85, 14.963], [7.597, 3.036, 6.341], [9.241, 5.176, 6.102], [3.047, 10.213, 9.481], [0.528, 2.384, 11.677], [6.946, 6.983, 11.149], [9.753, 3.099, 7.812], [9.756, 5.961, 13.263], [5.626, 4.54, 5.582], [3.855, 8.33, 7.896], [4.02, 8.399, 6.266], [4.667, 7.1, 5.53], [5.421, 1.825, 5.842], [1.115, 1.322, 8.022], [5.674, 10.478, 10.478], [2.792, 3.655, 7.857], [5.012, 0.698, 8.192], [2.661, 8.774, 8.918], [3.067, 4.83, 5.462], [1.911, 2.011, 12.439], [8.626, 5.834, 9.157], [3.919, 3.057, 18.76], [4.248, 3.296, 15.761], [2.343, 2.06, 24.537], [5.863, 3.924, 20.543], [2.357, 6.788, 19.202], [5.508, 5.575, 16.899], [7.593, 8.457, 24.11], [2.341, 5.871, 23.015], [0.592, 8.458, 24.113], [0.593, 3.207, 24.112], [7.593, 6.984, 22.722], [7.672, 0.813, 19.019], [0.592, 9.709, 22.528], [9.383, 0.307, 20.971], [0.593, 1.736, 22.722], [5.844, 7.312, 24.536], [0.593, 4.459, 22.53], [7.532, 9.795, 20.323], [9.34, 9.751, 24.483], [4.306, 7.255, 15.08], [2.244, 5.543, 20.859], [7.396, 9.212, 17.12], [9.342, 2.06, 24.536], [0.672, 8.037, 18.674], [4.093, 8.457, 24.113], [7.592, 1.735, 22.722], [3.929, 9.49, 20.277], [5.842, 5.871, 23.014], [0.122, 3.551, 16.249], [2.202, 2.985, 20.798], [4.339, 5.836, 19.418], [2.284, 8.288, 20.659], [2.342, 7.311, 24.538], [2.513, 1.229, 16.969], [5.841, 0.622, 23.012], [9.342, 7.31, 24.538], [4.101, 0.442, 18.911], [0.662, 5.455, 18.769], [4.09, 4.457, 22.531], [2.348, 1.666, 19.197], [7.592, 9.708, 22.526], [3.829, 5.416, 15.749], [4.09, 9.707, 22.529], [5.808, 8.774, 19.893], [2.34, 9.752, 24.486], [2.342, 0.622, 23.013], [0.593, 6.985, 22.723], [9.342, 0.622, 23.011], [5.842, 2.061, 24.537], [5.842, 4.503, 24.488], [6.078, 0.771, 20.973], [9.092, 8.493, 20.02], [7.592, 3.207, 24.113], [4.093, 1.735, 22.723], [9.619, 5.742, 20.806], [4.092, 6.984, 22.726], [7.59, 4.458, 22.529], [2.339, 4.502, 24.489], [6.108, 4.95, 18.664], [9.343, 5.872, 23.013], [7.246, 2.417, 20.31], [10.069, 0.065, 16.271], [9.089, 3.108, 20.155], [0.644, 5.466, 16.547], [3.802, 4.155, 20.493], [9.342, 4.5, 24.486], [2.318, 0.345, 20.851], [0.452, 9.487, 20.407], [5.843, 9.753, 24.485], [0.389, 4.119, 20.395], [9.38, 6.718, 19.016], [4.092, 3.207, 24.114], [7.892, 7.76, 14.568], [9.478, 2.022, 17.772], [1.531, 9.543, 17.006], [7.371, 6.364, 18.94], [2.009, 2.588, 15.051], [9.434, 6.273, 17.06], [6.867, 3.099, 18.3], [5.552, 8.008, 17.426], [6.179, 2.368, 13.408], [5.083, 1.637, 17.118], [0.776, 2.853, 18.784], [7.587, 2.007, 11.631], [8.103, 9.948, 15.328], [0.782, 0.204, 18.82], [8.26, 7.386, 11.976], [6.957, 1.449, 15.55], [2.62, 5.966, 17.242], [4.218, 9.219, 13.963], [10.079, 8.584, 13.563], [4.779, 10.003, 15.97], [3.384, 8.45, 18.39], [3.202, 10.049, 12.113]]}, "structure_after_r2SCAN": {"cell_angstrom": [10.5, 10.5, 30.0], "elements": "O O O O O Si O Si O O O O Si O Si O Si O Si O O O O Si O Si Si Si O Si O O O Si O Si Si O Si Si O O Si O O Si O Si O O O O O O O Si Si O O O O Si O O O O O O Si O O Si O O O O Hf O Hf Hf Hf Hf O O O O O O O Hf O O O O O O Hf O Hf Hf O O O O O O Hf O O O O Hf O Hf O O O Hf O Hf O O O O Hf O O O O O Hf Hf Hf O O Hf Hf O O Hf O Hf Hf Hf O La Th O La O O La La Th O O Th O O O O Th O O O O", "tags": "1110100010101001100111111110100100011111110100100011001110100000010000101121112222212122212111212212111121221121212122222211221222121111121121121111111111111111111111", "positions_angstrom": [[3.938, 1.738, 10.689], [2.411, 7.752, 10.131], [6.245, 5.609, 11.54], [7.817, 4.798, 8.228], [10.478, 3.692, 12.399], [1.522, 1.25, 6.477], [5.402, 3.393, 7.971], [4.64, 0.647, 6.608], [5.997, 8.238, 11.502], [2.52, 8.545, 5.657], [4.224, 4.567, 10.032], [1.077, 5.396, 6.958], [4.416, 0.538, 9.672], [9.558, 6.74, 8.189], [8.636, 4.002, 7.072], [9.252, 1.172, 9.436], [2.325, 6.914, 11.494], [3.071, 0.876, 6.363], [10.462, 2.067, 8.83], [1.989, 7.768, 12.821], [1.994, 9.676, 14.488], [7.455, 6.876, 9.62], [4.12, 1.346, 13.486], [10.279, 5.208, 11.848], [10.038, 1.127, 11.896], [1.129, 8.354, 14.052], [6.61, 9.767, 11.534], [1.106, 8.886, 6.374], [4.647, 3.963, 12.674], [4.436, 5.568, 5.976], [0.708, 10.421, 5.914], [0.713, 2.745, 10.101], [4.964, 9.688, 5.974], [10.241, 6.297, 6.77], [1.336, 2.779, 5.871], [8.964, 7.368, 13.4], [4.705, 5.043, 11.521], [8.148, 9.958, 11.084], [3.315, 1.13, 12.088], [8.684, 0.993, 10.958], [3.776, 6.332, 11.846], [9.324, 5.214, 10.509], [2.011, 4.146, 6.504], [1.084, 7.507, 15.415], [1.316, 8.785, 8.001], [4.153, 4.334, 8.456], [6.43, 10.248, 13.079], [5.995, 3.208, 6.446], [0.04, 7.7, 5.992], [4.352, 5.691, 7.596], [1.195, 5.781, 11.335], [2.243, 4.889, 14.778], [7.597, 3.036, 6.341], [9.241, 5.176, 6.102], [3.039, 10.221, 9.455], [0.531, 2.371, 11.657], [6.97, 6.988, 11.141], [9.753, 3.099, 7.812], [9.8, 5.959, 13.234], [5.626, 4.54, 5.582], [3.855, 8.33, 7.896], [4.02, 8.399, 6.266], [4.667, 7.1, 5.53], [5.421, 1.825, 5.842], [1.115, 1.322, 8.022], [5.689, 10.457, 10.439], [2.792, 3.655, 7.857], [5.012, 0.698, 8.192], [2.661, 8.774, 8.918], [3.067, 4.83, 5.462], [1.921, 1.965, 12.38], [8.626, 5.834, 9.157], [4.124, 3.089, 18.545], [4.501, 3.294, 15.562], [2.542, 2.109, 24.296], [6.061, 3.966, 20.32], [2.544, 6.823, 18.98], [5.709, 5.612, 16.698], [7.792, 8.507, 23.869], [2.54, 5.92, 22.774], [0.791, 8.508, 23.872], [0.792, 3.256, 23.871], [7.792, 7.034, 22.481], [7.847, 0.908, 18.793], [0.791, 9.758, 22.287], [9.566, 0.358, 20.725], [0.792, 1.785, 22.481], [6.042, 7.362, 24.295], [0.792, 4.508, 22.288], [7.713, 9.851, 20.05], [9.539, 9.801, 24.242], [4.466, 7.243, 14.87], [2.433, 5.58, 20.62], [7.588, 9.275, 17.081], [9.54, 2.109, 24.295], [0.855, 8.087, 18.459], [4.292, 8.506, 23.872], [7.79, 1.784, 22.481], [4.098, 9.523, 20.076], [6.04, 5.92, 22.773], [0.296, 3.59, 16.032], [2.414, 3.037, 20.589], [4.541, 5.894, 19.2], [2.467, 8.32, 20.452], [2.541, 7.36, 24.297], [2.697, 1.276, 16.77], [6.04, 0.671, 22.77], [9.541, 7.36, 24.296], [4.267, 0.471, 18.702], [0.852, 5.511, 18.537], [4.289, 4.506, 22.29], [2.534, 1.729, 19.007], [7.791, 9.757, 22.285], [4.034, 5.41, 15.548], [4.289, 9.756, 22.288], [5.978, 8.819, 19.7], [2.539, 9.802, 24.245], [2.54, 0.671, 22.772], [0.791, 7.035, 22.482], [9.541, 0.672, 22.77], [6.041, 2.111, 24.296], [6.04, 4.552, 24.247], [6.288, 0.833, 20.74], [9.273, 8.55, 19.786], [7.791, 3.256, 23.872], [4.291, 1.784, 22.482], [9.809, 5.795, 20.565], [4.291, 7.033, 22.485], [7.789, 4.507, 22.288], [2.538, 4.551, 24.248], [6.322, 4.997, 18.456], [9.541, 5.921, 22.772], [7.465, 2.481, 20.118], [10.21, 0.132, 16.1], [9.308, 3.164, 19.963], [0.83, 5.497, 16.355], [4.012, 4.208, 20.261], [9.54, 4.55, 24.244], [2.511, 0.391, 20.636], [0.62, 9.529, 20.188], [6.042, 9.802, 24.244], [0.598, 4.175, 20.168], [9.561, 6.776, 18.794], [4.291, 3.256, 23.872], [7.897, 7.74, 14.515], [9.64, 2.098, 17.554], [1.742, 9.612, 16.844], [7.55, 6.436, 18.733], [2.174, 2.624, 14.892], [9.597, 6.269, 16.848], [7.113, 3.179, 18.085], [5.731, 8.01, 17.266], [6.233, 2.41, 13.366], [5.288, 1.64, 16.973], [0.984, 2.922, 18.561], [7.596, 2.01, 11.53], [8.247, 9.956, 15.228], [0.976, 0.26, 18.624], [8.305, 7.377, 11.94], [7.144, 1.473, 15.422], [2.835, 5.988, 17.039], [4.334, 9.198, 13.825], [10.084, 8.605, 13.539], [4.968, 9.976, 15.807], [3.558, 8.494, 18.18], [3.259, 10.039, 12.009]]}, "run_times": ["melt and quench of 2 cells with the learned potential PET-MAD, 64 runs (166 atoms): 2,621 to 6,286 s each on 4 vCPUs (AMD EPYC, Intel Xeon).", "r²SCAN relaxation, 128 runs (166 atoms): 142 to 2,035 s each on 16 vCPUs (AMD EPYC, Intel Xeon).", "HSE06 single point, 4 runs (166 atoms): 445 to 639 s each on 16 vCPUs (AMD EPYC)."]}